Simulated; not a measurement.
{"formula": "Cs4Ga5Al", "space_group": "C2", "property": "orbital make-up of the electronic states", "method": {"name": "r²SCAN, with Löwdin's projections of the states", "program": "our DFT code", "known_error": "In our tests on 61 crystals, our DFT code and VASP agreed within 0.05 eV on a centre and 1 point on a share nine times in ten, but another choice of orbitals often changes a share by 10 to 60% of itself, and typically moves a centre by 0.1 eV, or by 0.3 for an early metal's d and 0.7 for a metal's p."}, "notes": ["Our DFT code projects the states on free atoms' orbitals, made orthogonal by Löwdin's method, and our own script averages over energy, so counts and shares are approximate.", "A shell's centre is the mean energy of the middle 80% of its filled states, over all its element's atoms, and its marks are the means around their 10% and 90% points. Its count includes its share of the bonds, so a formally empty shell has one too.", "Energies are from the valence-band top, and states are counted down to −17 eV. A shell may have gaps between its marks, so its centre is a mean and needn't be a level. Weight in a distant band can pull a mark far out, and the centre too.", "The shares of the highest filled and the lowest empty state are means over any states that are degenerate with them. Those within 0.3 eV can differ, since a flatter band nearby can outweigh that state.", "The empty d shell of Cs isn't projected on, so the other atoms' shares take in part of that weight.", "These states are calculated without spin–orbit coupling, which would split Cs 5p."], "caution": "Some of these results are doubtful; see the notes after them.", "values": {"filled_shells": {"Cs 5p": {"electrons_per_atom": 6.0, "centre_eV": -10.22, "lower_mark_eV": -10.4, "upper_mark_eV": -10.1}, "Ga 4s": {"electrons_per_atom": 1.3, "centre_eV": -5.14, "lower_mark_eV": -9.3, "upper_mark_eV": -2.1}, "Ga 4p": {"electrons_per_atom": 2.2, "centre_eV": -1.97, "lower_mark_eV": -7.3, "upper_mark_eV": -0.2}, "Al 3p": {"electrons_per_atom": 2.2, "centre_eV": -2.85, "lower_mark_eV": -8.0, "upper_mark_eV": -0.5}}, "shares_within_0.3_eV_of_the_valence_band_top_percent": {"Ga 4p": 71, "Ga 4s": 6, "Al 3p": 5, "the rest": 18}, "shares_within_0.3_eV_of_the_conduction_band_bottom_percent": {"Ga 4p": 36, "Al 3p": 7, "Ga 4s": 7, "the rest": 50}, "shares_of_the_highest_filled_state_percent": {"Ga 4p": 80, "Ga 4s": 8, "Al 3p": 3, "the rest": 10}, "shares_of_the_lowest_empty_state_percent": {"Ga 4p": 41, "Ga 4s": 13, "Al 3p": 13, "the rest": 33}}, "structure": {"cell": {"a": 16.777, "b": 6.177, "c": 12.327, "beta": 131.02}, "sites": [["Cs", "4c", 0.1052, 0, 0.3641], ["Cs", "4c", 0.2279, 0.4974, 0.8324], ["Ga", "2a", 0, 0.8055, 0], ["Ga", "4c", 0.0511, 0.5094, 0.9211], ["Ga", "4c", 0.1538, 0.4991, 0.2043], ["Al", "2a", 0, 0.2065, 0]], "relaxed_in": "r²SCAN", "starting_structure": "a calculated one from the Alexandria database"}, "ground_state": {"method": "r²SCAN", "program": "our DFT code", "energy_above_hull_meV_per_atom": 53, "magnetic_order": "none"}, "notes_on_the_results": {"notes": ["The highest energy at which Cs 5p holds most of the states is −10.03 eV, and the next band begins 0.70 eV above that.", "The rest of the states lies in shells that aren't named, such as most elements' outer s, or in no orbital, as between the atoms. At the conduction-band bottom it is so large that the named shells are a poor description. Most metals' empty p shells aren't projected on, so their neighbours' counts and shares take in part of that weight.", "The remaining notes are on the crystal's structure and ground state.", "In r²SCAN, a gap as narrow as this crystal's is often half the real one, or less."]}, "run_times": {"this_property": ["Our DFT code, r²SCAN single point with density of states (10 atoms, 6×6×6 k-mesh, 10×10×10 k-mesh for the density of states): 2.9 min on 16 vCPUs (Intel Xeon)."]}}